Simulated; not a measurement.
{"formula": "PbY3O6", "space_group": "R-3", "property": "relaxed structure and formation energy", "method": {"name": "r²SCAN", "program": "dft", "known_error": "On oxides and halides in our tests, it missed measured formation enthalpies by 0.07 eV per atom and volumes by 1% on average. Its competing phases and elements may have used any of our builds. Put on one zero, their energies agreed within 0.13 meV per atom in nine of ten, but about one magnetic run in fifty ended in another state."}, "notes": ["A learned potential took the relaxation's first steps, and DFT finished it. No distortion of lower symmetry was looked for, except any that an order of spins or orbitals brings, so the crystal may be unstable against one.", "The values with spin–orbit coupling rest on a further run, with no atom moved. All the others leave it out. In our tests on four compounds of Pb, formation energies lay 0.12 eV per atom below measured enthalpies on average without the coupling, and 0.03 below with it.", "The hull is built from a list of measured and predicted phases of these elements, in the same method. Most of those were relaxed by a learned potential and then loosely by DFT, which in a few left the potential's cell as it was.", "In our tests the cohesive energies of 22 transition metals missed by 0.4 eV per atom on average, and a compound carries its elements' errors in proportion.", "Without spin–orbit coupling, which lowers free atoms of Tl, Pb, Bi and Po, the cohesive energy is too high.", "A label such as Pb1 counts that element's sites, in the structure's order.", "The formation energy is relative to fcc Pb, hcp Y (ferromagnetic in r²SCAN, unlike the real metal; the moments lower that metal by about 40 meV per Y atom) and O₂ molecules.", "Our list of phases has no other structure of this formula, so none was compared.", "The gap in r²SCAN is typically 20 to 30% too narrow, by our tests."], "values": {"formation_energy_eV_per_atom": -3.124, "energy_above_hull_meV_per_atom": 61, "cohesive_energy_eV_per_atom": 6.35, "band_gap_eV": 2.01, "gap_is_direct": false, "least_direct_gap_eV": 2.19, "density_g_per_cm3": 6.14, "volume_Å3_per_atom": 15.41, "magnetic_order": "none", "formation_energy_with_spin_orbit_eV_per_atom": -3.097, "band_gap_with_spin_orbit_eV": 2.01, "least_direct_gap_with_spin_orbit_eV": 2.19, "dimensions_of_bonding": 3, "is_polar": false, "nearest_neighbours_Å": {"Pb–O": 2.18, "Y–O": 2.2}, "neighbours": {"Pb1": "6 O at 2.18 Å [PbO₆ octahedron, angles 83 to 97°]", "Pb2": "6 O at 2.50 Å [PbO₆ octahedron, angles 77 to 103°]", "Y": "6 O at 2.20 to 2.36 Å", "O1": "3 Y (1 at 2.20, 1 at 2.24 and 1 at 2.33 Å) and 1 Pb at 2.50 Å", "O2": "1 Pb at 2.18 Å and 3 Y (1 at 2.32 and 2 at 2.36 Å)"}, "shortest_distances_of_other_pairs_Å": {"Pb–Y": 3.36, "Y–Y": 3.53}, "lowest_mixture_of_other_formulas": [{"formula": "Y2O3", "space_group": "Ia-3", "share_of_atoms": 0.688, "formation_energy_eV_per_atom": -3.871, "structure_is_from": "the Materials Project"}, {"formula": "Pb3O4", "space_group": "P4_2/mbc", "share_of_atoms": 0.175, "formation_energy_eV_per_atom": -1.166, "structure_is_from": "the Materials Project"}, {"formula": "Pb2Y2O7", "space_group": "Fd-3m", "share_of_atoms": 0.138, "formation_energy_eV_per_atom": -2.32, "structure_is_from": "the Materials Project"}], "energy_above_that_mixture_meV_per_atom": 61}, "structure": {"cell": {"a": 9.773, "c": 11.181}, "sites": [["Pb", "3a", 0, 0, 0], ["Pb", "3b", 0, 0, 0.5], ["Y", "18f", 0.0412, 0.2667, 0.2074], ["O", "18f", 0.0288, 0.2432, 0.4031], ["O", "18f", 0.0308, 0.1839, 0.8744]], "relaxed_in": "r²SCAN", "before_relaxation": {"source": "a calculated one from the Alexandria database", "space_group": "R-3", "cell": {"a": 9.872, "c": 11.283}, "sites": [["Pb", "3a", 0, 0, 0], ["Pb", "3b", 0, 0, 0.5], ["Y", "18f", 0.0415, 0.2666, 0.2075], ["O", "18f", 0.029, 0.2434, 0.4032], ["O", "18f", 0.0309, 0.1841, 0.8731]]}}, "notes_on_the_results": {"notes": ["Through its 6 O, each Pb shares edges with 6 Y, and corners with 6 Y. Through its 6 O, Y shares edges with 2 Pb and 4 Y, and corners with 2 Pb and 4 Y (Y–O–Y 128 to 132°).", "The relaxed crystal is itself among the listed phases, one from Alexandria.", "No moments survive from a start with parallel spins.", "The band gap is indirect, from a point near k = (0.62, −0.57, 0.58) to Γ. The least direct gap lies at a point near k = (0.19, 0.05, 0). Here k is in the reciprocal axes of the conventional cell."]}, "run_times": {"relaxation_and_ground_state": ["The learned potential PET-MAD, first guess at the structure, which DFT may not use (20 atoms): 13 s on 4 vCPUs (AMD EPYC).", "r²SCAN single point, 2 runs (20 atoms): 10 s (3×3×3 k-mesh) and 22 s (32 k-points, spin-polarised) on 4 vCPUs (Intel Xeon).", "r²SCAN single point (20 atoms, 128 k-points): 8 s on 16 vCPUs (Intel Xeon).", "r²SCAN relaxation (20 atoms, 32 k-points, 6 steps): 5 s on 16 vCPUs (Intel Xeon).", "r²SCAN single point with band energies, 2 runs (20 atoms, 32 k-points): 9 s (bands at 56 k-points) and 12 s (bands at 51 k-points) on 16 vCPUs (Intel Xeon).", "r²SCAN+SOC single point with band energies (20 atoms, 3×3×3 k-mesh, bands at 11 k-points): 13 s on 16 vCPUs (Intel Xeon).", "Together these used 16 vCPU-minutes."]}}